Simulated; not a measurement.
{"formula": "AlSbO4", "space_group": "I4_1md", "property": "surface energy and band edges", "of": {"face": "(2 1 1)", "terminations": ["half a plane of O, with Al at 0.41 Å beneath it as cut", "half a plane of O, with Sb at 0.19 Å beneath it as cut"]}, "method": {"name": "r²SCAN on a slab", "program": "dft"}, "notes": ["The cut leaves half of one plane on each side, and a face that ends in a whole plane can have very different values.", "The cut breaks 10.5 Al–O (1.93 to 1.94 Å) and 6.3 Sb–O (1.99 Å) bonds per nm², for the two new faces together.", "The slab's two sides differ, so its energy and stress are their means, and any pair of numbers is in the order of the terminations.", "The slab is bare and stoichiometric. A learned potential (PET-OMat) chose its cut.", "The values leave out spin–orbit coupling.", "The remaining notes are on the crystal's structure and ground state.", "The gap in r²SCAN is typically 20 to 30% too narrow, by our tests."], "caution": "Some of these results are doubtful; see the notes after them.", "structure": {"cell": {"a": 6.418, "c": 5.952}, "sites": [["Al", "4a", 0, 0, 0], ["Sb", "4a", 0, 0, 0.4858], ["O", "8b", 0, 0.1903, 0.75], ["O", "8b", 0, 0.1986, 0.2375]], "relaxed_in": "r²SCAN", "starting_structure": "a calculated one from the Open Quantum Materials Database", "slab": {"atoms": 72, "thickness_A": 15.5, "surface_cell": {"a": 5.43, "b": 8.75, "gamma": 93.5}}}, "values": {"mean_surface_energy_J_per_m2": null, "ionisation_energy_eV": null, "electron_affinity_eV": null}, "ground_state": {"method": "r²SCAN", "program": "dft", "energy_above_hull_meV_per_atom": 0, "magnetic_order": "none"}, "notes_on_the_results": {"notes": ["As cut, the slab has an electric field inside, from a polar cut or from charge that passes between its sides, and it wasn't relaxed. Another termination of this face needn't have one. Such a field tilts a slab's levels, and makes its energy depend on its thickness. So its figures are unreliable, and none is given as a value."], "on_the_method": {"known_error": "None applies, since it gives no value."}}, "run_times": {"this_property": ["The learned potential PET-OMat, first guess at the structure, which DFT may not use (12 atoms): 11 s on 4 vCPUs (AMD EPYC).", "The learned potential PET-OMat, screening and relaxations of candidate slabs, 4 runs (at most 128 atoms): from 73 s (1 face) to 5.7 min (13 faces) on 16 vCPUs (AMD EPYC), summing to 11 min.", "r²SCAN relaxation in a fixed cell, 4 runs (9 k-points, cell with vacuum): from 13 s (36 atoms, 5 steps) to 24 s (72 atoms, 6 steps) on 16 vCPUs (AMD EPYC), summing to 73 s.", "r²SCAN single point, 9 runs: from 22 s (48 atoms, 16 k-points, cell with vacuum) to 5.7 min (108 atoms, 60 k-points, cell with vacuum) on 16 vCPUs (AMD EPYC), summing to 13 min.", "r²SCAN single point, 7 runs: from 8 s (12 atoms, 128 k-points) to 40 s (36 atoms, 16 k-points, cell with vacuum) on 4 vCPUs (AMD EPYC), summing to 2.4 min.", "r²SCAN single point with band energies, 2 runs (16 k-points, cell with vacuum): 54 s (72 atoms, bands at 22 k-points) and 60 s (60 atoms, bands at 38 k-points) on 16 vCPUs (AMD EPYC).", "r²SCAN single point with band energies, 2 runs (12 atoms, bands at 1 k-point): 7 s (4×4×4 k-mesh) and 8 s (5×5×5 k-mesh) on 4 vCPUs (AMD EPYC).", "HSE06 single point (12 atoms, 5×5×5 k-mesh): 14 s on 16 vCPUs (AMD EPYC).", "HSE06 single point, 2 runs (cell with vacuum): 41 s (48 atoms, 6 k-points) and 43 s (36 atoms, 9 k-points) on 16 vCPUs (AMD EPYC).", "Together these used 7.7 vCPU-hours.", "These runs were for 4 cuts of its faces together."]}}